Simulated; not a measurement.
{"material": "amorphous Si₉₄Ti₆ oxynitride with 30% N", "family": "silicate, aluminate and oxynitride glasses", "design": {"Al": 0, "Mg": 0, "Sr": 0, "La": 0, "Y": 0, "Sc": 0, "Ta": 0, "Ti": 6, "nitrogen": 30}, "nominal_atomic_percent": {"Si": 34.32, "Ti": 2.19, "O": 44.44, "N": 19.05}, "method": "A learned potential (a NEP fitted to r²SCAN) cooled 16 melts of about 399 atoms from 4206 K at 7 K/ps in LAMMPS. Anions were kept from pairing in the melts, and any percentage of N in the name is of the anions. The densities and neighbours are the potential's, at 300 K, over the 16 that stayed amorphous. The mean coordination counts the anions around a cation, which lie within 2.1 Å of Si and 2.55 Å of Ti, or 0.1 Å more for nitrogen. The neighbours are counted in the same way. The rest are means over small cells, which the potential quenched faster. r²SCAN in the DFT code relaxed the atoms without spin, in a cell whose volume the potential had set, and HSE06 was run on the result. A gap lies between a cell's highest filled and lowest empty levels at Γ, so tail and defect states count. The formation energy is from the elements' crystals and O₂ and N₂ molecules, with no correction. The quench is many orders of magnitude faster than any real melt's, and the glass has no hydrogen or pores, so a deposited film may be denser or lighter. This composition may crystallise, unmix or lose nitrogen when it is really melted.", "check_against_measurements": {"summary": "This method's density was compared with 56 measurements on bulk silicate, aluminate and oxynitride glasses, of which 23 were new after the potential's last refit. It was 4% low on average and 11% low at worst, in the only glass with Ta, and a change between two glasses was off by 3.7% (root mean square). Only one glass had Ti, and every one with nitrogen also had Mg, Sr, Sc, Y or La. The number density is the same quantity over the known mean mass, so it has the same errors. No deposited film was compared, and nor was any gap, formation energy or coordination number.", "properties": {"density": {"bar": "met", "least_change_taken_as_resolved": "8%"}, "number density": {"bar": "met", "least_change_taken_as_resolved": "8%"}}}, "density_g_per_cm3": {"mean": 2.575, "standard_error": 0.012}, "atoms_per_nm3": {"mean": 75.773, "standard_error": 0.381}, "mean_coordination": {"mean": 4.029, "standard_error": 0.004}, "formation_energy_ev_per_atom": {"mean": -2.255, "standard_error": 0.009}, "r2scan_gap_ev": {"mean": 2.346, "standard_error": 0.247}, "hse06_gap_ev": {"mean": 3.461, "standard_error": 0.236}, "each_glass_density_g_per_cm3": [2.504, 2.583, 2.568, 2.563, 2.554, 2.478, 2.553, 2.601, 2.684, 2.621, 2.602, 2.621, 2.528, 2.606, 2.549, 2.587], "neighbours": {"Si": {"O": {"number": 2.477, "distance_angstrom": 1.634}, "N": {"number": 1.522, "distance_angstrom": 1.738}}, "Ti": {"O": {"number": 2.479, "distance_angstrom": 1.916}, "N": {"number": 2.029, "distance_angstrom": 1.998}}}, "small_cells": {"asked": 6, "relaxed": 6, "with_hse06": 6, "whose_relaxation_ended_early": 0, "with_crystalline_order": 0}, "run_times": ["a learned potential's quench at 7 K/ps in LAMMPS, 4 melts to a run, 4 runs (397 to 400 atoms): 4,153 to 4,520 s each on 4 vCPUs (AMD EPYC).", "a learned potential's quench of 6 small cells in LAMMPS (82 atoms): 222 s on 4 vCPUs (AMD EPYC).", "r²SCAN relaxation, 6 runs (77 to 82 atoms): 24 to 50 s each on 16 vCPUs (AMD EPYC).", "r²SCAN single point, 6 runs (77 to 82 atoms): 6 to 12 s each on 16 vCPUs (AMD EPYC).", "HSE06 single point, 6 runs (77 to 82 atoms): 17 to 22 s each on 16 vCPUs (AMD EPYC)."]}